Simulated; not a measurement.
{"property": "hyperfine couplings of a paramagnetic defect, as ESR and ENDOR would see them", "host": "orthorhombic Si₂N₂O", "formula": "Si2N2O", "defect": "Ge on a site of Si", "symbol": "Ge_Si", "charge": -1, "spin_S": "1/2", "method": "Every coupling is calculated by DFT, and not measured, in the plane-wave PAW program VASP 6.6.1 (a patched build), with the tensors as in Szász, Hornos, Marsman and Gali (Phys. Rev. B 88, 075202). Each is under its method's name: the screened hybrid HSE06; DD-PBE0, an unscreened hybrid with a share of 1/ε∞ = 0.311 of exact exchange (with ε∞ from r²SCAN in our DFT code); the meta-GGA r²SCAN; or the GGA PBEsol. With less exact exchange a trapped carrier tends to spread further. The cell has 160 sites, on r²SCAN's lattice from our DFT code, with the Γ point alone, a cutoff of 400 eV and the PAW files Ge_d_GW, N, O and Si_GW. The starting structure and the spin came from an earlier search over sites, shapes and spins, in r²SCAN and HSE06 in our DFT code. HSE06 relaxed it at that spin, aiming at forces under 0.05 eV/Å. Each method was then made self-consistent at that one structure and spin, from HSE06's orbitals. The contact term includes VASP's perturbative term for the core's polarisation at N and O, which VASP finds with a GGA's potential in every method. It leaves out the frozen core's polarisation at Ge and Si. The calculation is scalar-relativistic, with no spin–orbit coupling, and so has no g shift and no orbital term. It has no vibrations either. Nuclear spins, moments and abundances are from EasySpin's table, after Stone (IAEA INDC(NDS)-0658 and 0650).", "lab_check": "For nuclei other than transition-metal guests' own, the method passed its check against 73 measured couplings of 45 centres: HSE06's median error in a coupling's size was 7%, with 65 within 30%. DD-PBE0's was 7%, r²SCAN's 10% and PBEsol's 19%. HSE06's median error in 16 measured quadrupole couplings' sizes was 8%, and 58 of 71 centres had the point group of their source's model. Signs weren't checked, and many of the measured values were read from abstracts or from others' tables. Another 8 measured centres have no finished calculation.", "known_error": "In tests in HSE06 on a few centres, the largest coupling of the atom with the most spin changed by up to 7% in a cell twice as large (5 centres, in SiC, AlN, Si₃N₄ and HfO₂), by up to 3% with a higher cutoff and finer grids (9 centres), and by under 1% when relaxed further (10). In the first two of those tests, weaker couplings changed by up to 11% and 6%. All of those were at the Γ point. For five more centres in smaller cells of InGaZnO₄, In₂O₃ and ZnO, three of them at a mean-value point, the higher cutoff and finer grids changed none by over 4%. In narrower gaps the spin reaches further, and the errors are larger: for Se⁺ in Si, in PBEsol, 512 sites on a mesh changed the nearest Si's coupling by about 20%, and a weaker one by over a factor of two. Each PAW file was tested on a few small radicals or free ions, against all-electron X2C in PySCF in the same functional, with the coupling's operator by our own code. Each isotope below has VASP's error in a for the worst test with s-like spin, and for the worst with pure p or d spin, whose a comes from polarisation alone, where there was such a test. Those errors are percentages of the all-electron HSE06 value, and a positive one lies on the side away from zero. With p or d spin, much of r²SCAN's and PBEsol's difference from HSE06 in a is this error in the core's treatment, so b and the atoms' spins compare the functionals more fairly. The field gradients weren't tested in that way. Quadrupole couplings of B, Zn, Ga, Ge and In may be somewhat off. Searching 47 defects again, with three times the random moves, found a state that was over 0.1 eV lower at 5 of their 154 stable charges (3%), all in oxides.", "definitions": "Couplings are for H = S·A·I, with the state's whole spin S, and include the sign of the isotope's magnetic moment. The isotropic part a is the contact term. The axial part b is half of the dipolar principal value of largest size, so an axial tensor has a + 2b along its axis and a − b across it. At g = 2, 28.0 MHz splits a line by 1 mT. Vzz is the electric field gradient's principal value of largest size, and η is |Vxx − Vyy|/|Vzz|. In the methods other than HSE06, b and Vzz are from the principal values whose axes lie nearest to HSE06's. An atom's spin is the net spin, in electrons, of all the space that is nearer to it than to any other atom, so a vacancy's is shared among its neighbours. The parts by angular momentum are those within its PAW sphere, which misses much of a diffuse orbital and can take in some of a neighbour's. Places are in Å from the defect's middle. They and the axes are in the Cartesian frame of the primitive cell below. A small v is a vacancy.", "notes": ["In the search this charge was never the lowest, at any Fermi level in the gap, so it would be seen only out of equilibrium, as after light or irradiation."], "structure_in_HSE06": {"in_words": "One Ge lies on a 4-fold site of Si, with 1 O at 1.89 Å and 3 N at 1.89 to 1.95 Å.", "atoms_as_element_x_y_z_spin": ["Ge 0.00 0.00 0.00 0.43", "O 1.61 0.30 0.95 0.19", "N -1.23 1.16 0.86 0.05", "N -0.55 -1.65 0.83 0.02", "N -0.80 -0.35 -1.75 0.18"]}, "spin_on_all_atoms_by_element": {"HSE06": {"Ge": 0.43, "N": 0.3, "O": 0.22, "Si": 0.05}, "DD-PBE0": {"Ge": 0.44, "N": 0.3, "O": 0.22, "Si": 0.05}, "r²SCAN": {"Ge": 0.42, "N": 0.3, "O": 0.22, "Si": 0.05}, "PBEsol": {"Ge": 0.39, "N": 0.32, "O": 0.22, "Si": 0.07}}, "isotopes": {"⁷³Ge": {"I": "9/2", "γ/2π_MHz/T": -1.49, "Q_barn": -0.19, "natural_abundance_percent": 7.73, "tests_on_radicals": {"with s-like spin": {"all_electron_a_in_HSE06_MHz": -209, "VASP's_error_percent": {"HSE06": -3, "r²SCAN": -4, "PBEsol": 0}}, "with pure p spin": {"all_electron_a_in_HSE06_MHz": -60.2, "VASP's_error_percent": {"HSE06": -12, "r²SCAN": -18, "PBEsol": 1}}, "VASP's_error_in_b_in_HSE06_percent": -1}}, "¹⁷O": {"I": "5/2", "γ/2π_MHz/T": -5.774, "Q_barn": -0.0256, "natural_abundance_percent": 0.038, "tests_on_radicals": {"with s-like spin": {"all_electron_a_in_HSE06_MHz": -275, "VASP's_error_percent": {"HSE06": 3, "r²SCAN": 15, "PBEsol": 6}}, "with pure p spin": {"all_electron_a_in_HSE06_MHz": -58.8, "VASP's_error_percent": {"HSE06": 5, "r²SCAN": 69, "PBEsol": 19}}, "VASP's_error_in_b_in_HSE06_percent": 2}}, "¹⁴N": {"I": "1", "γ/2π_MHz/T": 3.078, "Q_barn": 0.02044, "natural_abundance_percent": 99.632, "tests_on_radicals": {"with s-like spin": {"all_electron_a_in_HSE06_MHz": 127, "VASP's_error_percent": {"HSE06": 2, "r²SCAN": 13, "PBEsol": 5}}, "with pure p spin": {"all_electron_a_in_HSE06_MHz": 26.2, "VASP's_error_percent": {"HSE06": 6, "r²SCAN": 67, "PBEsol": 22}}, "VASP's_error_in_b_in_HSE06_percent": 3}}, "²⁹Si": {"I": "1/2", "γ/2π_MHz/T": -8.465, "natural_abundance_percent": 4.6832, "tests_on_radicals": {"with s-like spin": {"all_electron_a_in_HSE06_MHz": -416, "VASP's_error_percent": {"HSE06": 1, "r²SCAN": -5, "PBEsol": 2}}, "with pure p spin": {"all_electron_a_in_HSE06_MHz": -145, "VASP's_error_percent": {"HSE06": 3, "r²SCAN": -15, "PBEsol": 8}}, "VASP's_error_in_b_in_HSE06_percent": -1}}}, "about_the_shells": "No symmetry was imposed on the runs. The approximate point group has those of the crystal's operations that keep the nearby atoms within 0.07 Å (0.2 Å in a flexible network, if its bonds match), and the main spins and their couplings within 15%, in HSE06 or on a mesh if one was run. Spins and tensors are averaged over it, since the supercell and its k-point often have less symmetry than the defect. Where they split like nuclei by more than that, the group found is too low. A shell is the nuclei of one element that lie about as far from the defect's middle and whose principal values match within about 5% of the largest, by symmetry or by chance. Its values are their mean, and its place, neighbours and axis are those of one of them. Only the defect's own atoms, those with the most spin and the most strongly coupled are given, and none that lies nearly as close to the defect's image in the next cell. The values are for one frozen structure, whose spin can be gathered on fewer atoms than ESR finds. A real centre that hops or tunnels between like distortions shows their average, and one on another of the host's sites may differ.", "approximate_point_group": "C1", "shells": [{"nucleus": "⁷³Ge", "count": 1, "role": "the defect's own and the one with the most spin in HSE06", "place_Å": "0.00 0.00 0.00", "neighbours": "1 O at 1.89 Å and 3 N at 1.89 to 1.95 Å", "spin_on_each_atom": {"HSE06": 0.431, "DD-PBE0": 0.436, "r²SCAN": 0.423, "PBEsol": 0.394}, "spin_in_its_sphere_in_HSE06": {"s": 0.206, "p": 0.086, "d": 0.013}, "isotropic_a_MHz": {"HSE06": -769, "DD-PBE0": -774, "r²SCAN": -754, "PBEsol": -737}, "axial_b_MHz": {"HSE06": -11.1, "DD-PBE0": -11.6, "r²SCAN": -10.8, "PBEsol": -8.69}, "principal_values_in_HSE06_MHz": [-791, -760, -756], "axis_of_b_in_HSE06": "0.70 0.32 -0.64", "quadrupole_coupling_eQVzz/h_MHz": {"HSE06": 29.0, "DD-PBE0": 30.8, "r²SCAN": 28.0, "PBEsol": 20.7}, "η_in_HSE06": 0.76}, {"nucleus": "¹⁷O", "count": 1, "place_Å": "1.61 0.30 0.95", "from_the_nearest_atom_with_the_most_spin_Å": 1.89, "neighbours": "1 Si at 1.61 Å and 1 Ge at 1.89 Å", "spin_on_each_atom": {"HSE06": 0.188, "DD-PBE0": 0.19, "r²SCAN": 0.189, "PBEsol": 0.183}, "spin_in_its_sphere_in_HSE06": {"s": 0.017, "p": 0.138}, "isotropic_a_MHz": {"HSE06": -155, "DD-PBE0": -159, "r²SCAN": -161, "PBEsol": -143}, "core's_part_of_a_in_HSE06_MHz": 22.3, "axial_b_MHz": {"HSE06": -29.3, "DD-PBE0": -29.6, "r²SCAN": -29.5, "PBEsol": -27.3}, "principal_values_in_HSE06_MHz": [-214, -127, -125], "axis_of_b_in_HSE06": "0.60 0.11 0.80", "quadrupole_coupling_eQVzz/h_MHz": {"HSE06": 3.86, "DD-PBE0": 3.87, "r²SCAN": 3.74, "PBEsol": 3.75}, "η_in_HSE06": 0.79}, {"nucleus": "¹⁴N", "count": 1, "place_Å": "-0.80 -0.35 -1.75", "from_the_nearest_atom_with_the_most_spin_Å": 1.95, "neighbours": "2 Si at 1.66 to 1.67 Å and 1 Ge at 1.95 Å", "spin_on_each_atom": {"HSE06": 0.176, "DD-PBE0": 0.178, "r²SCAN": 0.179, "PBEsol": 0.173}, "spin_in_its_sphere_in_HSE06": {"s": 0.025, "p": 0.104}, "isotropic_a_MHz": {"HSE06": 75.1, "DD-PBE0": 76.3, "r²SCAN": 79.0, "PBEsol": 69.9}, "core's_part_of_a_in_HSE06_MHz": -6.86, "axial_b_MHz": {"HSE06": 8.01, "DD-PBE0": 8.09, "r²SCAN": 8.28, "PBEsol": 7.6}, "principal_values_in_HSE06_MHz": [91.1, 67.2, 66.9], "axis_of_b_in_HSE06": "0.67 0.31 0.67", "quadrupole_coupling_eQVzz/h_MHz": {"HSE06": -1.95, "DD-PBE0": -1.97, "r²SCAN": -1.86, "PBEsol": -1.84}, "η_in_HSE06": 0.22}, {"nucleus": "¹⁴N", "count": 1, "place_Å": "-1.23 1.16 0.86", "from_the_nearest_atom_with_the_most_spin_Å": 1.89, "neighbours": "2 Si at 1.69 to 1.70 Å and 1 Ge at 1.89 Å", "spin_on_each_atom": {"HSE06": 0.046, "DD-PBE0": 0.046, "r²SCAN": 0.046, "PBEsol": 0.05}, "spin_in_its_sphere_in_HSE06": {"s": 0.008, "p": 0.025}, "isotropic_a_MHz": {"HSE06": 25.2, "DD-PBE0": 24.8, "r²SCAN": 26.5, "PBEsol": 27.5}, "core's_part_of_a_in_HSE06_MHz": -1.46, "axial_b_MHz": {"HSE06": 2.07, "DD-PBE0": 2.07, "r²SCAN": 2.1, "PBEsol": 2.09}, "principal_values_in_HSE06_MHz": [29.4, 23.2, 23.1], "axis_of_b_in_HSE06": "0.86 -0.28 -0.43", "quadrupole_coupling_eQVzz/h_MHz": {"HSE06": -2.38, "DD-PBE0": -2.4, "r²SCAN": -2.29, "PBEsol": -2.25}, "η_in_HSE06": 0.34}, {"nucleus": "¹⁴N", "count": 1, "place_Å": "-0.55 -1.65 0.83", "from_the_nearest_atom_with_the_most_spin_Å": 1.93, "neighbours": "2 Si at 1.70 Å and 1 Ge at 1.93 Å", "spin_on_each_atom": {"HSE06": 0.021, "DD-PBE0": 0.02, "r²SCAN": 0.02, "PBEsol": 0.025}, "spin_in_its_sphere_in_HSE06": {"s": 0.004, "p": 0.01}, "isotropic_a_MHz": {"HSE06": 12.0, "DD-PBE0": 11.6, "r²SCAN": 12.2, "PBEsol": 14.5}, "core's_part_of_a_in_HSE06_MHz": -0.51, "axial_b_MHz": {"HSE06": 0.96, "DD-PBE0": 0.95, "r²SCAN": 0.95, "PBEsol": 1.04}, "principal_values_in_HSE06_MHz": [14.0, 11.1, 11.0], "axis_of_b_in_HSE06": "0.61 0.61 -0.51", "quadrupole_coupling_eQVzz/h_MHz": {"HSE06": -2.46, "DD-PBE0": -2.48, "r²SCAN": -2.36, "PBEsol": -2.32}, "η_in_HSE06": 0.27}, {"nucleus": "²⁹Si", "count": 1, "place_Å": "2.99 -0.09 0.21", "from_the_nearest_atom_with_the_most_spin_Å": 2.99, "neighbours": "1 O at 1.61 Å and 3 N at 1.73 to 1.75 Å", "spin_on_each_atom": {"HSE06": 0.004, "DD-PBE0": 0.004, "r²SCAN": 0.003, "PBEsol": 0.007}, "spin_in_its_sphere_in_HSE06": {"s": -0.001, "p": -0.001}, "isotropic_a_MHz": {"HSE06": 11.2, "DD-PBE0": 11.9, "r²SCAN": 10.5, "PBEsol": 9.07}, "axial_b_MHz": {"HSE06": -0.98, "DD-PBE0": -0.95, "r²SCAN": -0.98, "PBEsol": -1.05}, "principal_values_in_HSE06_MHz": [12.4, 12.1, 9.28], "axis_of_b_in_HSE06": "-0.44 0.08 0.89"}, {"nucleus": "²⁹Si", "count": 1, "place_Å": "-1.54 0.98 2.51", "from_the_nearest_atom_with_the_most_spin_Å": 3.1, "neighbours": "1 O at 1.63 Å and 3 N at 1.69 to 1.74 Å", "spin_on_each_atom": {"HSE06": 0.008, "DD-PBE0": 0.007, "r²SCAN": 0.008, "PBEsol": 0.009}, "spin_in_its_sphere_in_HSE06": {"s": 0.001, "p": 0.003, "d": 0.002}, "isotropic_a_MHz": {"HSE06": -9.21, "DD-PBE0": -8.82, "r²SCAN": -9.83, "PBEsol": -10.5}, "axial_b_MHz": {"HSE06": -1.13, "DD-PBE0": -1.1, "r²SCAN": -1.18, "PBEsol": -1.24}, "principal_values_in_HSE06_MHz": [-11.5, -8.28, -7.88], "axis_of_b_in_HSE06": "0.45 -0.37 0.81"}, {"nucleus": "²⁹Si", "count": 1, "place_Å": "-0.29 -1.79 -2.40", "from_the_nearest_atom_with_the_most_spin_Å": 3.01, "neighbours": "1 O at 1.64 Å and 3 N at 1.67 to 1.73 Å", "spin_on_each_atom": {"HSE06": 0.008, "DD-PBE0": 0.008, "r²SCAN": 0.008, "PBEsol": 0.01}, "spin_in_its_sphere_in_HSE06": {"s": -0.001, "p": 0.001, "d": 0.003}, "isotropic_a_MHz": {"HSE06": 7.11, "DD-PBE0": 7.62, "r²SCAN": 7.24, "PBEsol": 5.32}, "axial_b_MHz": {"HSE06": -1.14, "DD-PBE0": -1.12, "r²SCAN": -1.19, "PBEsol": -1.23}, "principal_values_in_HSE06_MHz": [8.73, 7.77, 4.82], "axis_of_b_in_HSE06": "0.93 -0.18 0.32"}], "agreement_between_methods": {"about": "Each is against HSE06. The overlap is 1 − Σ|s − s′|/Σ(|s| + |s′|) over all atoms, and is 1 where their spins are the same. The counts and the mean are over the shells above that have a principal value of 5 MHz or more in HSE06, and the mean is of the changes' sizes, in the principal value whose axis lies nearest to that of HSE06's largest.", "DD-PBE0": {"overlap_of_the_atoms'_spins": 0.99, "shells_with_the_same_sign_of_a": "8 of 8", "same_strongest_shell": true, "mean_change_in_the_largest_principal_value_percent": 3}, "r²SCAN": {"overlap_of_the_atoms'_spins": 0.99, "shells_with_the_same_sign_of_a": "8 of 8", "same_strongest_shell": true, "mean_change_in_the_largest_principal_value_percent": 4}, "PBEsol": {"overlap_of_the_atoms'_spins": 0.95, "shells_with_the_same_sign_of_a": "8 of 8", "same_strongest_shell": true, "mean_change_in_the_largest_principal_value_percent": 12}}, "host_crystal": {"space_group": "Cmc2_1", "primitive_cell_Å": ["0.0000 0.0000 4.8559", "4.4423 2.7505 0.0000", "-4.4423 2.7505 0.0000"], "supercell_matrix": [[-2, 2, 1], [-2, -2, -1], [0, -2, 1]], "nearest_image_Å": 13.5}, "run_times": ["a rough start in PBEsol or PBEsol+U, an HSE06 relaxation, and the couplings in HSE06 and then in the three other methods, in VASP (160 atoms): 5,522 s on 16 vCPUs (AMD EPYC)."]}